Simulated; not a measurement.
{"formula": "Ti2Fe2Co2InGa", "space_group": "P-4m2", "property": "relaxed structure and formation energy", "method": {"name": "r²SCAN", "program": "dft", "known_error": "On magnetic metals in our tests, it missed measured formation enthalpies by 0.08 eV per atom and volumes by 2% on average. Its competing phases and elements may have used any of our builds. Put on one zero, their energies agreed within 0.13 meV per atom in nine of ten, but about one magnetic run in fifty ended in another state."}, "notes": ["A learned potential took the relaxation's first steps, and DFT finished it. No distortion of lower symmetry was looked for, except any that an order of spins or orbitals brings, so the crystal may be unstable against one.", "The hull is built from a list of measured and predicted phases of these elements, in the same method. Most of those were relaxed by a learned potential and then loosely by DFT, which in a few left the potential's cell as it was.", "In our tests the cohesive energies of 22 transition metals missed by 0.4 eV per atom on average, and a compound carries its elements' errors in proportion.", "The states at the Fermi level are averaged over about 0.1 eV.", "A label such as Ti1 counts that element's sites, in the structure's order.", "Our list of phases has no other structure of this formula, so none was compared.", "r²SCAN puts the magnetic metals Cr, Fe and Co too low in energy beside many of their compounds, so one that has been made can seem unstable, most of all where that element is among its competing phases. In our tests, the formation energies of CoSb, Co₂P, Zr₂Co, HfCo₂, FeGe, FeSi and Cr₃Si lay about 0.1 to 0.2 eV per atom above measured ones, but those of Pt's alloys with Cr or Fe (CrPt₃, FePt, FePt₃ and Fe₃Pt) lay about as far below.", "r²SCAN can give a metal moments that are too large, or that the real one lacks, and can choose the wrong order."], "values": {"formation_energy_eV_per_atom": -0.214, "energy_above_hull_meV_per_atom": 137, "cohesive_energy_eV_per_atom": 4.39, "band_gap_eV": 0.0, "states_at_fermi_level_per_eV_per_atom": 0.43, "unenhanced_sommerfeld_coefficient_mJ_per_K2_per_mol_of_atoms": 1.01, "density_g_per_cm3": 7.88, "volume_Å3_per_atom": 13.44, "magnetic_order": "antiferromagnetic", "kind_of_order_is_decided_in_this_method": true, "net_moment_μB_per_formula_unit": 0.0, "dimensions_of_bonding": 3, "is_polar": false, "nearest_neighbours_Å": {"Co–Ga": 2.55, "Ti–Co": 2.55, "Ti–Fe": 2.56, "Fe–In": 2.63}, "neighbours": {"Ti1": "4 Fe at 2.63 Å, 4 Co at 2.64 Å, 2 Ga at 2.94 Å and 4 In at 3.02 Å", "Ti2": "4 Co at 2.55 Å, 4 Fe at 2.56 Å, 2 In at 2.94 Å and 4 Ga at 3.02 Å", "Fe": "4 Ti (2 at 2.56 and 2 at 2.63 Å), 2 Ga at 2.56 Å, 2 In at 2.63 Å and 6 Co (1 at 2.80, 4 at 3.02 and 1 at 3.09 Å)", "Co": "4 Ti (2 at 2.55 and 2 at 2.64 Å), 2 Ga at 2.55 Å, 2 In at 2.64 Å and 6 Fe (1 at 2.80, 4 at 3.02 and 1 at 3.09 Å)", "In": "4 Fe at 2.63 Å, 4 Co at 2.64 Å and 6 Ti (2 at 2.94 and 4 at 3.02 Å)", "Ga": "4 Co at 2.55 Å, 4 Fe at 2.56 Å and 6 Ti (2 at 2.94 and 4 at 3.02 Å)"}, "lowest_mixture_of_other_formulas": [{"formula": "Co2TiGa", "space_group": "Fm-3m", "share_of_atoms": 0.388, "formation_energy_eV_per_atom": -0.509, "structure_is_from": "the Materials Project"}, {"formula": "Ti2In5", "space_group": "P4/mbm", "share_of_atoms": 0.175, "formation_energy_eV_per_atom": -0.251, "structure_is_from": "the Materials Project"}, {"formula": "Ti2Fe3Ga", "space_group": "P6_3/mmc", "share_of_atoms": 0.168, "formation_energy_eV_per_atom": -0.316, "structure_is_by_analogy": true}, {"formula": "TiFe2", "space_group": "Fd-3m", "share_of_atoms": 0.141, "formation_energy_eV_per_atom": -0.218, "structure_is_by_analogy": true}, {"formula": "Fe9Co7", "space_group": "Pm-3m", "share_of_atoms": 0.128, "formation_energy_eV_per_atom": -0.205, "structure_is_from": "the Materials Project"}], "energy_above_that_mixture_meV_per_atom": 137}, "structure": {"cell": {"a": 4.274, "c": 5.884}, "sites": [["Ti", "1a", 0, 0, 0], ["Ti", "1c", 0.5, 0.5, 0.5], ["Fe", "2g", 0, 0.5, 0.2617], ["Co", "2g", 0, 0.5, 0.7367], ["In", "1b", 0.5, 0.5, 0], ["Ga", "1d", 0, 0, 0.5]], "relaxed_in": "r²SCAN", "before_relaxation": {"source": "a calculated one from the Open Quantum Materials Database", "space_group": "P-4m2", "cell": {"a": 4.185, "c": 5.942}, "sites": [["Ti", "1a", 0, 0, 0], ["Ti", "1c", 0.5, 0.5, 0.5], ["Fe", "2g", 0, 0.5, 0.2622], ["Co", "2g", 0, 0.5, 0.7382], ["In", "1b", 0.5, 0.5, 0], ["Ga", "1d", 0, 0, 0.5]]}}, "notes_on_the_results": {"notes": ["The formation energy is relative to ω-Ti (lower in r²SCAN than its usual form), ferromagnetic bcc Fe, ferromagnetic fcc Co (lower in r²SCAN than its usual form), tetragonal In and α-Ga.", "The TiFe₂ in the mixture lies 7 meV per atom below a measured form, which is in space group P6_3/mmc (COD 1539904)."]}, "run_times": {"relaxation_and_ground_state": ["The learned potential PET-OMat, first guess at the structure, which DFT may not use (8 atoms): 10 s on 4 vCPUs (AMD EPYC).", "r²SCAN single point, 4 runs (8 atoms, spin-polarised): from 48 s (392 k-points, light settings) to 1.8 min (96 k-points) on 4 vCPUs (AMD EPYC), summing to 4.7 min.", "r²SCAN relaxation, 6 runs (spin-polarised): from 15 s (8 atoms, 288 k-points, 6 steps) to 57 s (16 atoms, 200 k-points, 6 steps) on 16 vCPUs (AMD EPYC), summing to 3.0 min.", "r²SCAN single point, 21 runs: from 13 s (8 atoms, 400 k-points, light settings) to 88 s (8 atoms, 400 k-points, spin-polarised, light settings) on 4 vCPUs (AMD EPYC), summing to 13 min.", "r²SCAN single point, 7 runs (spin-polarised): from 21 s (16 atoms, 200 k-points, light settings) to 49 s (16 atoms, 432 k-points) on 16 vCPUs (AMD EPYC), summing to 3.4 min.", "r²SCAN single point with band energies (8 atoms, 864 k-points, bands at 354 k-points, spin-polarised): 40 s on 16 vCPUs (AMD EPYC).", "Together these used 3.1 vCPU-hours."]}}